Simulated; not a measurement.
{"material": "amorphous Si₀.₆B₀.₄O₀.₇₂N₀.₇₂ on 4H-SiC", "family": "amorphous insulators on GaN and silicon carbide", "design": {"channel": "4H-SiC", "host": "Si", "guest": "B", "share": 0.4, "nitrogen": 0.5}, "what": "one periodic stack of amorphous Si₀.₆B₀.₄O₀.₇₂N₀.₇₂ and 4H-SiC(0001), with two interfaces", "formula": "B21C120H24N43O43Si152", "method": "Quenched from the melt with the learned potential PET-MAD, and partly relaxed in r²SCAN with the channel's inner planes held. The barriers use this stack's line-up, HSE06 edges for the channel, and dielectric-dependent PBE0 edges for the vibrating glass. The channel is two mirrored halves, whose backs are capped with hydrogen and face each other across a gap.", "check_against_measurements": {"summary": "Barriers for holes were compared with 18 photoemission values from three groups, mostly of simple oxides on GaN. A change of insulator within one group's values was 0.63 eV off, against 1.03 eV for predicting no change, but among the metal oxides alone it was hardly better than predicting no change. Barriers for electrons failed the same check (1.6 eV off, no better than no change), and oxynitrides, the interface's own dipole and the other properties are unchecked.", "properties": {"barrier for holes": {"bar": "missed, with an error in a change of 0.63 eV, where 0.5 was allowed and predicting no change gives 1.03", "least_change_taken_as_resolved": "0.65 eV"}}, "failed": {"barrier for electrons": "an error in a change of 1.63 eV, against a bar of 0.50 and 1.60 for predicting no change"}}, "known_limit": "Against 12 measured cases on GaN and SiC, ten of this method's conduction edges were within about 0.8 eV, as often high as low. MgO's was about 3 eV too low, and that of an oxide of Al and Ti 1.5 eV too high. So a change in the barrier for electrons between insulators was no better than predicting none.", "caveats": ["By our own rule, a cell is partly crystallised if its cations' strongest Bragg peak is over half a perfect crystal's. Glassy ones have 0.15 to 0.4 of it, and some lie between.", "The hybrid's gaps of these glasses can miss those of real films by about 2 eV either way. Silica's is 9.9 eV against a measured 8.9 (Afanas'ev and Stesmans, 2000), and MgO's barriers on GaN are 2.3 eV for holes and 0.1 for electrons, against a measured 1.2 and 2.8 (Supardan and colleagues, 2019)."], "against_photoemission": "This very pair wasn't compared. In the check's SiO₂ on 4H-SiC, the insulator's conduction edge over the channel's valence edge is 0.13 eV above one group's measured value, and the barrier for holes is 0.88 eV above one group's measured value. Nitrogen moves the valence edge, and this design may miss by another amount.", "quench_ps": 13.8, "partly_crystallised": false, "strongest_bragg_peak_of_the_cations": 0.187, "barriers_ev": {"electrons": 3.337, "holes": 0.273}, "r2scan_gap_at_one_k_point_ev": 0.269, "largest_force_left_ev_angstrom": 0.118, "structure_from_learned_potential": {"lattice_angstrom": [[9.228, 5.328, 0.0], [-9.228, 5.328, 0.0], [0.0, 0.0, 46.669]], "sites_fractional": [["Si", 0.9949, 0.4965, 0.5852], ["Si", 0.168, 0.8373, 0.5853], ["Si", 0.0038, 0.0073, 0.5891], ["Si", 0.1608, 0.3349, 0.5881], ["Si", 0.3245, 0.6657, 0.5885], ["Si", 0.3315, 0.1655, 0.5851], ["Si", 0.5056, 0.5025, 0.5874], ["Si", 0.6595, 0.8326, 0.5876], ["Si", 0.5012, 0.0006, 0.5849], ["Si", 0.6601, 0.3339, 0.5874], ["Si", 0.8444, 0.6738, 0.5886], ["Si", 0.8314, 0.1687, 0.5844], ["C", 0.1623, 0.6662, 0.5735], ["C", 0.3343, 0.0006, 0.5722], ["C", 0.1662, 0.171, 0.5745], ["C", 0.3341, 0.5018, 0.5764], ["C", 0.4945, 0.8303, 0.5737], ["C", 0.4973, 0.3355, 0.573], ["C", 0.6717, 0.671, 0.5755], ["C", 0.8308, 0.9982, 0.5752], ["C", 0.6654, 0.1706, 0.5728], ["C", 0.8292, 0.5012, 0.5746], ["C", 0.002, 0.8404, 0.5739], ["C", 0.9997, 0.334, 0.5716], ["Si", 0.1663, 0.6665, 0.5329], ["Si", 0.3334, 0.9999, 0.5323], ["Si", 0.1661, 0.1674, 0.5334], ["Si", 0.3333, 0.5001, 0.534], ["Si", 0.4986, 0.8323, 0.533], ["Si", 0.4996, 0.334, 0.5328], ["Si", 0.6682, 0.6677, 0.5337], ["Si", 0.833, 0.9989, 0.5336], ["Si", 0.6665, 0.1681, 0.5326], ["Si", 0.8321, 0.5001, 0.5334], ["Si", 0.9999, 0.8348, 0.5332], ["Si", 0.0003, 0.3335, 0.5322], ["C", 0.1667, 0.5, 0.5199], ["C", 0.3333, 0.8333, 0.5199], ["C", 0.1667, 1.0, 0.5199], ["C", 0.3333, 0.3333, 0.5199], ["C", 0.5, 0.6667, 0.5199], ["C", 0.5, 0.1667, 0.5199], ["C", 0.6667, 0.5, 0.5199], ["C", 0.8333, 0.8333, 0.5199], ["C", 0.6667, 1.0, 0.5199], ["C", 0.8333, 0.3333, 0.5199], ["C", 0.0, 0.6667, 0.5199], ["C", 0.0, 0.1667, 0.5199], ["Si", 0.1667, 0.5, 0.4793], ["Si", 0.3333, 0.8333, 0.4793], ["Si", 0.1667, 1.0, 0.4793], ["Si", 0.3333, 0.3333, 0.4793], ["Si", 0.5, 0.6667, 0.4793], ["Si", 0.5, 0.1667, 0.4793], ["Si", 0.6667, 0.5, 0.4793], ["Si", 0.8333, 0.8333, 0.4793], ["Si", 0.6667, 1.0, 0.4793], ["Si", 0.8333, 0.3333, 0.4793], ["Si", 0.0, 0.6667, 0.4793], ["Si", 0.0, 0.1667, 0.4793], ["C", 0.1667, 0.6667, 0.4658], ["C", 0.3333, 0.0, 0.4658], ["C", 0.1667, 0.1667, 0.4658], ["C", 0.3333, 0.5, 0.4658], ["C", 0.5, 0.8333, 0.4658], ["C", 0.5, 0.3333, 0.4658], ["C", 0.6667, 0.6667, 0.4658], ["C", 0.8333, 0.0, 0.4658], ["C", 0.6667, 0.1667, 0.4658], ["C", 0.8333, 0.5, 0.4658], ["C", 0.0, 0.8333, 0.4658], ["C", 0.0, 0.3333, 0.4658], ["Si", 0.1667, 0.6667, 0.4253], ["Si", 0.3333, 0.0, 0.4253], ["Si", 0.1667, 0.1667, 0.4253], ["Si", 0.3333, 0.5, 0.4253], ["Si", 0.5, 0.8333, 0.4253], ["Si", 0.5, 0.3333, 0.4253], ["Si", 0.6667, 0.6667, 0.4253], ["Si", 0.8333, 0.0, 0.4253], ["Si", 0.6667, 0.1667, 0.4253], ["Si", 0.8333, 0.5, 0.4253], ["Si", 0.0, 0.8333, 0.4253], ["Si", 0.0, 0.3333, 0.4253], ["C", 1.0, 0.5, 0.412], ["C", 0.1667, 0.8333, 0.412], ["C", 0.0, 0.0, 0.412], ["C", 0.1667, 0.3333, 0.412], ["C", 0.3333, 0.6667, 0.412], ["C", 0.3333, 0.1667, 0.412], ["C", 0.5, 0.5, 0.412], ["C", 0.6667, 0.8333, 0.412], ["C", 0.5, 1.0, 0.412], ["C", 0.6667, 0.3333, 0.412], ["C", 0.8333, 0.6667, 0.412], ["C", 0.8333, 0.1667, 0.412], ["Si", 1.0, 0.5, 0.3714], ["Si", 0.1667, 0.8333, 0.3714], ["Si", 0.0, 0.0, 0.3714], ["Si", 0.1667, 0.3333, 0.3714], ["Si", 0.3333, 0.6667, 0.3714], ["Si", 0.3333, 0.1667, 0.3714], ["Si", 0.5, 0.5, 0.3714], ["Si", 0.6667, 0.8333, 0.3714], ["Si", 0.5, 1.0, 0.3714], ["Si", 0.6667, 0.3333, 0.3714], ["Si", 0.8333, 0.6667, 0.3714], ["Si", 0.8333, 0.1667, 0.3714], ["C", 0.1667, 0.6667, 0.3579], ["C", 0.3333, 0.0, 0.3579], ["C", 0.1667, 0.1667, 0.3579], ["C", 0.3333, 0.5, 0.3579], ["C", 0.5, 0.8333, 0.3579], ["C", 0.5, 0.3333, 0.3579], ["C", 0.6667, 0.6667, 0.3579], ["C", 0.8333, 0.0, 0.3579], ["C", 0.6667, 0.1667, 0.3579], ["C", 0.8333, 0.5, 0.3579], ["C", 0.0, 0.8333, 0.3579], ["C", 0.0, 0.3333, 0.3579], ["H", 0.1667, 0.6667, 0.335], ["H", 0.3333, 0.0, 0.335], ["H", 0.1667, 0.1667, 0.335], ["H", 0.3333, 0.5, 0.335], ["H", 0.5, 0.8333, 0.335], ["H", 0.5, 0.3333, 0.335], ["H", 0.6667, 0.6667, 0.335], ["H", 0.8333, 0.0, 0.335], ["H", 0.6667, 0.1667, 0.335], ["H", 0.8333, 0.5, 0.335], ["H", 0.0, 0.8333, 0.335], ["H", 0.0, 0.3333, 0.335], ["Si", 0.0029, 0.5075, 0.0012], ["Si", 0.1691, 0.8385, 0.0014], ["Si", 0.9983, 0.0072, 0.0015], ["Si", 0.1671, 0.3368, 0.0014], ["Si", 0.3368, 0.675, 0.9967], ["Si", 0.3293, 0.1611, 0.0011], ["Si", 0.5001, 0.5054, 0.9968], ["Si", 0.6724, 0.8395, 0.0017], ["Si", 0.5055, 0.0028, 0.0012], ["Si", 0.664, 0.3284, 0.9977], ["Si", 0.8362, 0.669, 0.9992], ["Si", 0.834, 0.1749, 0.0003], ["C", 0.1717, 0.6722, 0.0133], ["C", 0.3373, 0.0006, 0.0144], ["C", 0.168, 0.1697, 0.0145], ["C", 0.3354, 0.5064, 0.0112], ["C", 0.5015, 0.8339, 0.0137], ["C", 0.4987, 0.3351, 0.0104], ["C", 0.6686, 0.668, 0.0118], ["C", 0.8339, 0.0073, 0.0145], ["C", 0.668, 0.1697, 0.014], ["C", 0.8303, 0.4994, 0.0126], ["C", 0.9995, 0.8376, 0.0136], ["C", 0.0012, 0.339, 0.014], ["Si", 0.1685, 0.6678, 0.0539], ["Si", 0.3341, 0.9997, 0.0545], ["Si", 0.1669, 0.167, 0.0545], ["Si", 0.3342, 0.5019, 0.0531], ["Si", 0.4994, 0.8328, 0.054], ["Si", 0.5002, 0.3342, 0.0529], ["Si", 0.6669, 0.6662, 0.0535], ["Si", 0.8332, 0.0015, 0.0546], ["Si", 0.6672, 0.1675, 0.0542], ["Si", 0.8322, 0.4994, 0.0536], ["Si", 0.9995, 0.8339, 0.0541], ["Si", 0.9999, 0.3343, 0.0543], ["C", 0.1667, 0.5, 0.0673], ["C", 0.3333, 0.8333, 0.0673], ["C", 0.1667, 1.0, 0.0673], ["C", 0.3333, 0.3333, 0.0673], ["C", 0.5, 0.6667, 0.0673], ["C", 0.5, 0.1667, 0.0673], ["C", 0.6667, 0.5, 0.0673], ["C", 0.8333, 0.8333, 0.0673], ["C", 0.6667, 1.0, 0.0673], ["C", 0.8333, 0.3333, 0.0673], ["C", 0.0, 0.6667, 0.0673], ["C", 0.0, 0.1667, 0.0673], ["Si", 0.1667, 0.5, 0.1079], ["Si", 0.3333, 0.8333, 0.1079], ["Si", 0.1667, 1.0, 0.1079], ["Si", 0.3333, 0.3333, 0.1079], ["Si", 0.5, 0.6667, 0.1079], ["Si", 0.5, 0.1667, 0.1079], ["Si", 0.6667, 0.5, 0.1079], ["Si", 0.8333, 0.8333, 0.1079], ["Si", 0.6667, 1.0, 0.1079], ["Si", 0.8333, 0.3333, 0.1079], ["Si", 0.0, 0.6667, 0.1079], ["Si", 0.0, 0.1667, 0.1079], ["C", 0.1667, 0.6667, 0.1214], ["C", 0.3333, 0.0, 0.1214], ["C", 0.1667, 0.1667, 0.1214], ["C", 0.3333, 0.5, 0.1214], ["C", 0.5, 0.8333, 0.1214], ["C", 0.5, 0.3333, 0.1214], ["C", 0.6667, 0.6667, 0.1214], ["C", 0.8333, 0.0, 0.1214], ["C", 0.6667, 0.1667, 0.1214], ["C", 0.8333, 0.5, 0.1214], ["C", 0.0, 0.8333, 0.1214], ["C", 0.0, 0.3333, 0.1214], ["Si", 0.1667, 0.6667, 0.1619], ["Si", 0.3333, 0.0, 0.1619], ["Si", 0.1667, 0.1667, 0.1619], ["Si", 0.3333, 0.5, 0.1619], ["Si", 0.5, 0.8333, 0.1619], ["Si", 0.5, 0.3333, 0.1619], ["Si", 0.6667, 0.6667, 0.1619], ["Si", 0.8333, 0.0, 0.1619], ["Si", 0.6667, 0.1667, 0.1619], ["Si", 0.8333, 0.5, 0.1619], ["Si", 0.0, 0.8333, 0.1619], ["Si", 0.0, 0.3333, 0.1619], ["C", 1.0, 0.5, 0.1752], ["C", 0.1667, 0.8333, 0.1752], ["C", 0.0, 0.0, 0.1752], ["C", 0.1667, 0.3333, 0.1752], ["C", 0.3333, 0.6667, 0.1752], ["C", 0.3333, 0.1667, 0.1752], ["C", 0.5, 0.5, 0.1752], ["C", 0.6667, 0.8333, 0.1752], ["C", 0.5, 1.0, 0.1752], ["C", 0.6667, 0.3333, 0.1752], ["C", 0.8333, 0.6667, 0.1752], ["C", 0.8333, 0.1667, 0.1752], ["Si", 1.0, 0.5, 0.2158], ["Si", 0.1667, 0.8333, 0.2158], ["Si", 0.0, 0.0, 0.2158], ["Si", 0.1667, 0.3333, 0.2158], ["Si", 0.3333, 0.6667, 0.2158], ["Si", 0.3333, 0.1667, 0.2158], ["Si", 0.5, 0.5, 0.2158], ["Si", 0.6667, 0.8333, 0.2158], ["Si", 0.5, 1.0, 0.2158], ["Si", 0.6667, 0.3333, 0.2158], ["Si", 0.8333, 0.6667, 0.2158], ["Si", 0.8333, 0.1667, 0.2158], ["C", 0.1667, 0.6667, 0.2293], ["C", 0.3333, 0.0, 0.2293], ["C", 0.1667, 0.1667, 0.2293], ["C", 0.3333, 0.5, 0.2293], ["C", 0.5, 0.8333, 0.2293], ["C", 0.5, 0.3333, 0.2293], ["C", 0.6667, 0.6667, 0.2293], ["C", 0.8333, 0.0, 0.2293], ["C", 0.6667, 0.1667, 0.2293], ["C", 0.8333, 0.5, 0.2293], ["C", 0.0, 0.8333, 0.2293], ["C", 0.0, 0.3333, 0.2293], ["H", 0.1667, 0.6667, 0.2522], ["H", 0.3333, 0.0, 0.2522], ["H", 0.1667, 0.1667, 0.2522], ["H", 0.3333, 0.5, 0.2522], ["H", 0.5, 0.8333, 0.2522], ["H", 0.5, 0.3333, 0.2522], ["H", 0.6667, 0.6667, 0.2522], ["H", 0.8333, 0.0, 0.2522], ["H", 0.6667, 0.1667, 0.2522], ["H", 0.8333, 0.5, 0.2522], ["H", 0.0, 0.8333, 0.2522], ["H", 0.0, 0.3333, 0.2522], ["Si", 0.4972, 0.5112, 0.9264], ["B", 0.9164, 0.3368, 0.6959], ["N", 0.4563, 0.6169, 0.8395], ["Si", 0.814, 0.2041, 0.7509], ["N", 0.8213, 0.2148, 0.7119], ["N", 0.5122, 0.0121, 0.6216], ["B", 0.8685, 0.7329, 0.7358], ["Si", 0.4118, 0.2271, 0.6854], ["N", 0.6111, 0.4329, 0.7584], ["O", 0.6764, 0.8549, 0.9664], ["N", 0.2227, 0.7758, 0.8125], ["N", 0.2343, 0.183, 0.6763], ["O", 0.0334, 0.8806, 0.6652], ["Si", 0.7992, 0.4941, 0.7617], ["Si", 0.7877, 0.2906, 0.8819], ["O", 0.2535, 0.6844, 0.9099], ["B", 0.5768, 0.4103, 0.6401], ["Si", 0.0081, 0.6796, 0.9518], ["N", 0.6646, 0.2932, 0.9613], ["O", 0.5078, 0.0062, 0.8642], ["O", 0.017, 0.6379, 0.9185], ["B", 0.6024, 0.7839, 0.8999], ["Si", 0.4105, 0.4841, 0.8163], ["O", 0.4429, 0.1137, 0.6674], ["N", 0.1531, 0.8443, 0.9641], ["N", 0.9873, 0.1135, 0.6797], ["N", 0.3062, 0.2943, 0.75], ["O", 0.5739, 0.418, 0.9192], ["N", 0.8502, 0.1961, 0.9621], ["O", 0.2493, 0.3345, 0.8183], ["O", 0.4211, 0.8247, 0.6648], ["N", 0.1748, 0.016, 0.9248], ["Si", 0.5132, 0.7041, 0.7629], ["N", 0.8467, 0.5298, 0.6814], ["B", 0.1264, 0.1061, 0.9108], ["O", 0.9361, 0.8402, 0.8793], ["B", 0.7087, 0.4638, 0.6805], ["O", 0.6108, 0.1981, 0.8125], ["N", 0.0569, 0.187, 0.9181], ["N", 0.5424, 0.5135, 0.6258], ["Si", 0.9722, 0.3255, 0.6338], ["N", 0.4415, 0.1591, 0.7778], ["B", 0.2053, 0.9889, 0.9532], ["O", 0.9829, 0.4717, 0.62], ["Si", 0.8467, 0.6553, 0.8222], ["O", 0.0262, 0.0299, 0.6241], ["N", 0.0345, 0.484, 0.7027], ["Si", 0.0016, 0.1814, 0.9525], ["B", 0.2357, 0.3254, 0.732], ["O", 0.4934, 0.6764, 0.7282], ["O", 0.1663, 0.8402, 0.6203], ["N", 0.372, 0.712, 0.9593], ["N", 0.1691, 0.3455, 0.7086], ["N", 0.78, 0.7648, 0.8305], ["Si", 0.614, 0.7609, 0.8371], ["O", 0.6506, 0.2942, 0.8673], ["Si", 0.4767, 0.2368, 0.8126], ["B", 0.3229, 0.7808, 0.7963], ["B", 0.5497, 0.4755, 0.7818], ["B", 0.1438, 0.7869, 0.8342], ["O", 0.2623, 0.5553, 0.6772], ["N", 0.6455, 0.0906, 0.7687], ["B", 0.0231, 0.8003, 0.8648], ["O", 0.1455, 0.3203, 0.9667], ["N", 0.2258, 0.1533, 0.8865], ["Si", 0.5425, 0.8652, 0.953], ["Si", 0.2031, 0.0699, 0.8548], ["O", 0.526, 0.9982, 0.9659], ["Si", 0.1617, 0.3624, 0.9037], ["B", 0.9957, 0.5706, 0.6845], ["Si", 0.4803, 0.143, 0.6341], ["O", 0.5013, 0.5207, 0.9615], ["N", 0.4352, 0.7968, 0.78], ["N", 0.7461, 0.926, 0.7138], ["B", 0.1603, 0.4715, 0.6974], ["N", 0.7491, 0.2749, 0.9171], ["Si", 0.2657, 0.6823, 0.657], ["O", 0.6979, 0.026, 0.6656], ["B", 0.0179, 0.3788, 0.8552], ["Si", 0.0715, 0.045, 0.6586], ["Si", 0.8121, 0.0709, 0.6923], ["Si", 0.6525, 0.0024, 0.8563], ["B", 0.1109, 0.5834, 0.9153], ["O", 0.6009, 0.6604, 0.9077], ["N", 0.9147, 0.1291, 0.7582], ["O", 0.1253, 0.3331, 0.6232], ["N", 0.1713, 0.8959, 0.8575], ["Si", 0.8753, 0.9094, 0.8553], ["N", 0.6861, 0.8455, 0.7692], ["O", 0.8353, 0.3621, 0.7602], ["N", 0.6201, 0.816, 0.6252], ["O", 0.9911, 0.3165, 0.828], ["N", 0.448, 0.1437, 0.9063], ["Si", 0.5833, 0.667, 0.6431], ["O", 0.7894, 0.1482, 0.8687], ["O", 0.9893, 0.0342, 0.9668], ["B", 0.5706, 0.149, 0.7843], ["N", 0.9164, 0.6399, 0.7444], ["O", 0.8204, 0.5516, 0.7969], ["Si", 0.1025, 0.2571, 0.837], ["N", 0.6181, 0.3183, 0.6245], ["O", 0.0138, 0.5421, 0.9667], ["O", 0.3406, 0.1478, 0.6199], ["O", 0.9342, 0.425, 0.8688], ["O", 0.8815, 0.6866, 0.624], ["O", 0.5893, 0.6856, 0.6761], ["O", 0.8411, 0.1813, 0.6191], ["O", 0.2999, 0.6553, 0.6235], ["Si", 0.5646, 0.9254, 0.6456], ["N", 0.4704, 0.5533, 0.7815], ["Si", 0.4508, 0.2714, 0.7501], ["B", 0.1313, 0.2203, 0.6897], ["O", 0.3025, 0.1179, 0.9669], ["N", 0.985, 0.6884, 0.8433], ["Si", 0.593, 0.2808, 0.9267], ["N", 0.3805, 0.1587, 0.8432], ["N", 0.5171, 0.8305, 0.9169], ["O", 0.9333, 0.8781, 0.7445], ["O", 0.4563, 0.2149, 0.7176], ["O", 0.8598, 0.673, 0.9636], ["N", 0.0374, 0.0684, 0.8421], ["Si", 0.6204, 0.9406, 0.7866], ["B", 0.3653, 0.7257, 0.9279], ["B", 0.2982, 0.1027, 0.9067], ["N", 0.1299, 0.3584, 0.8681], ["O", 0.3319, 0.4439, 0.9143], ["Si", 0.0351, 0.7619, 0.6437], ["O", 0.077, 0.4434, 0.9173], ["N", 0.6481, 0.9317, 0.8233], ["N", 0.5253, 0.4134, 0.8109], ["B", 0.7697, 0.2561, 0.9476], ["O", 0.7428, 0.6789, 0.7179], ["N", 0.6858, 0.8655, 0.8719], ["Si", 0.491, 0.1487, 0.8698], ["Si", 0.6437, 0.7461, 0.7093], ["Si", 0.8375, 0.9578, 0.748], ["N", 0.5624, 0.3952, 0.672], ["N", 0.1019, 0.674, 0.6641], ["O", 0.9215, 0.3116, 0.6661]]}, "structure_after_r2scan": {"lattice_angstrom": [[9.228, 5.328, 0.0], [-9.228, 5.328, 0.0], [0.0, 0.0, 46.669]], "sites_fractional": [["Si", 0.9943, 0.4924, 0.5857], ["Si", 0.167, 0.8334, 0.586], ["Si", 0.0038, 0.0033, 0.5896], ["Si", 0.1598, 0.3308, 0.5884], ["Si", 0.3237, 0.6617, 0.5888], ["Si", 0.3321, 0.1619, 0.5857], ["Si", 0.505, 0.4985, 0.5878], ["Si", 0.659, 0.8282, 0.588], ["Si", 0.5011, 0.9963, 0.5853], ["Si", 0.6603, 0.3299, 0.5876], ["Si", 0.8441, 0.6696, 0.5889], ["Si", 0.8308, 0.165, 0.5847], ["C", 0.1617, 0.6628, 0.5737], ["C", 0.3337, 0.9968, 0.5724], ["C", 0.1665, 0.1676, 0.5747], ["C", 0.3334, 0.4982, 0.5764], ["C", 0.4942, 0.8266, 0.5737], ["C", 0.4972, 0.3321, 0.5731], ["C", 0.6715, 0.6673, 0.5754], ["C", 0.8309, 0.9951, 0.5753], ["C", 0.665, 0.1667, 0.5727], ["C", 0.8294, 0.4979, 0.5745], ["C", 0.0016, 0.8369, 0.5739], ["C", 0.9989, 0.3306, 0.5716], ["Si", 0.166, 0.666, 0.5333], ["Si", 0.3333, 0.9992, 0.5327], ["Si", 0.1663, 0.167, 0.5337], ["Si", 0.3332, 0.4994, 0.5342], ["Si", 0.4985, 0.8318, 0.5333], ["Si", 0.4995, 0.3335, 0.533], ["Si", 0.6683, 0.6673, 0.534], ["Si", 0.833, 0.9983, 0.5339], ["Si", 0.6665, 0.1675, 0.5328], ["Si", 0.8321, 0.4995, 0.5336], ["Si", 0.9998, 0.8343, 0.5335], ["Si", 0.0002, 0.3331, 0.5324], ["C", 0.1667, 0.5, 0.5199], ["C", 0.3333, 0.8333, 0.5199], ["C", 0.1667, 1.0, 0.5199], ["C", 0.3333, 0.3333, 0.5199], ["C", 0.5, 0.6667, 0.5199], ["C", 0.5, 0.1667, 0.5199], ["C", 0.6667, 0.5, 0.5199], ["C", 0.8333, 0.8333, 0.5199], ["C", 0.6667, 1.0, 0.5199], ["C", 0.8333, 0.3333, 0.5199], ["C", 0.0, 0.6667, 0.5199], ["C", 0.0, 0.1667, 0.5199], ["Si", 0.1667, 0.5, 0.4793], ["Si", 0.3333, 0.8333, 0.4793], ["Si", 0.1667, 1.0, 0.4793], ["Si", 0.3333, 0.3333, 0.4793], ["Si", 0.5, 0.6667, 0.4793], ["Si", 0.5, 0.1667, 0.4793], ["Si", 0.6667, 0.5, 0.4793], ["Si", 0.8333, 0.8333, 0.4793], ["Si", 0.6667, 1.0, 0.4793], ["Si", 0.8333, 0.3333, 0.4793], ["Si", 0.0, 0.6667, 0.4793], ["Si", 0.0, 0.1667, 0.4793], ["C", 0.1667, 0.6667, 0.4658], ["C", 0.3333, 0.0, 0.4658], ["C", 0.1667, 0.1667, 0.4658], ["C", 0.3333, 0.5, 0.4658], ["C", 0.5, 0.8333, 0.4658], ["C", 0.5, 0.3333, 0.4658], ["C", 0.6667, 0.6667, 0.4658], ["C", 0.8333, 0.0, 0.4658], ["C", 0.6667, 0.1667, 0.4658], ["C", 0.8333, 0.5, 0.4658], ["C", 0.0, 0.8333, 0.4658], ["C", 0.0, 0.3333, 0.4658], ["Si", 0.1667, 0.6667, 0.4253], ["Si", 0.3333, 0.0, 0.4253], ["Si", 0.1667, 0.1667, 0.4253], ["Si", 0.3333, 0.5, 0.4253], ["Si", 0.5, 0.8333, 0.4253], ["Si", 0.5, 0.3333, 0.4253], ["Si", 0.6667, 0.6667, 0.4253], ["Si", 0.8333, 0.0, 0.4253], ["Si", 0.6667, 0.1667, 0.4253], ["Si", 0.8333, 0.5, 0.4253], ["Si", 0.0, 0.8333, 0.4253], ["Si", 0.0, 0.3333, 0.4253], ["C", 1.0, 0.5, 0.412], ["C", 0.1667, 0.8333, 0.412], ["C", 0.0, 0.0, 0.412], ["C", 0.1667, 0.3333, 0.412], ["C", 0.3333, 0.6667, 0.412], ["C", 0.3333, 0.1667, 0.412], ["C", 0.5, 0.5, 0.412], ["C", 0.6667, 0.8333, 0.412], ["C", 0.5, 1.0, 0.412], ["C", 0.6667, 0.3333, 0.412], ["C", 0.8333, 0.6667, 0.412], ["C", 0.8333, 0.1667, 0.412], ["Si", 1.0, 0.5, 0.3714], ["Si", 0.1667, 0.8333, 0.3714], ["Si", 0.0, 0.0, 0.3714], ["Si", 0.1667, 0.3333, 0.3714], ["Si", 0.3333, 0.6667, 0.3714], ["Si", 0.3333, 0.1667, 0.3714], ["Si", 0.5, 0.5, 0.3714], ["Si", 0.6667, 0.8333, 0.3714], ["Si", 0.5, 1.0, 0.3714], ["Si", 0.6667, 0.3333, 0.3714], ["Si", 0.8333, 0.6667, 0.3714], ["Si", 0.8333, 0.1667, 0.3714], ["C", 0.1667, 0.6667, 0.3579], ["C", 0.3333, 0.0, 0.3579], ["C", 0.1667, 0.1667, 0.3579], ["C", 0.3333, 0.5, 0.3579], ["C", 0.5, 0.8333, 0.3579], ["C", 0.5, 0.3333, 0.3579], ["C", 0.6667, 0.6667, 0.3579], ["C", 0.8333, 0.0, 0.3579], ["C", 0.6667, 0.1667, 0.3579], ["C", 0.8333, 0.5, 0.3579], ["C", 0.0, 0.8333, 0.3579], ["C", 0.0, 0.3333, 0.3579], ["H", 0.1667, 0.6667, 0.335], ["H", 0.3333, 0.0, 0.335], ["H", 0.1667, 0.1667, 0.335], ["H", 0.3333, 0.5, 0.335], ["H", 0.5, 0.8333, 0.335], ["H", 0.5, 0.3333, 0.335], ["H", 0.6667, 0.6667, 0.335], ["H", 0.8333, 0.0, 0.335], ["H", 0.6667, 0.1667, 0.335], ["H", 0.8333, 0.5, 0.335], ["H", 0.0, 0.8333, 0.335], ["H", 0.0, 0.3333, 0.335], ["Si", 0.0027, 0.5049, 0.0015], ["Si", 0.1682, 0.8354, 0.0015], ["Si", 0.9982, 0.0046, 0.0016], ["Si", 0.1665, 0.3339, 0.0013], ["Si", 0.3358, 0.6716, 0.9969], ["Si", 0.3289, 0.1586, 0.0009], ["Si", 0.4993, 0.5014, 0.9966], ["Si", 0.6719, 0.8369, 0.0016], ["Si", 0.5051, 0.9998, 0.0009], ["Si", 0.664, 0.3253, 0.9973], ["Si", 0.8366, 0.6666, 0.9992], ["Si", 0.8342, 0.1718, 0.0001], ["C", 0.171, 0.6697, 0.0138], ["C", 0.3374, 0.9984, 0.0143], ["C", 0.1682, 0.1676, 0.0146], ["C", 0.3351, 0.5032, 0.0113], ["C", 0.5011, 0.8316, 0.0139], ["C", 0.4986, 0.3324, 0.0103], ["C", 0.6682, 0.6655, 0.0117], ["C", 0.8337, 0.0043, 0.0146], ["C", 0.6678, 0.1671, 0.0139], ["C", 0.8299, 0.4968, 0.0128], ["C", 0.9992, 0.8357, 0.0137], ["C", 0.0012, 0.3369, 0.0141], ["Si", 0.1685, 0.6674, 0.054], ["Si", 0.3342, 0.9993, 0.0543], ["Si", 0.167, 0.1667, 0.0544], ["Si", 0.3339, 0.5013, 0.053], ["Si", 0.4994, 0.8325, 0.054], ["Si", 0.5001, 0.3335, 0.0527], ["Si", 0.6668, 0.6658, 0.0532], ["Si", 0.8331, 0.0011, 0.0545], ["Si", 0.6673, 0.1669, 0.054], ["Si", 0.8318, 0.4987, 0.0534], ["Si", 0.9993, 0.8336, 0.054], ["Si", 0.9998, 0.3339, 0.0542], ["C", 0.1667, 0.5, 0.0673], ["C", 0.3333, 0.8333, 0.0673], ["C", 0.1667, 1.0, 0.0673], ["C", 0.3333, 0.3333, 0.0673], ["C", 0.5, 0.6667, 0.0673], ["C", 0.5, 0.1667, 0.0673], ["C", 0.6667, 0.5, 0.0673], ["C", 0.8333, 0.8333, 0.0673], ["C", 0.6667, 1.0, 0.0673], ["C", 0.8333, 0.3333, 0.0673], ["C", 0.0, 0.6667, 0.0673], ["C", 0.0, 0.1667, 0.0673], ["Si", 0.1667, 0.5, 0.1079], ["Si", 0.3333, 0.8333, 0.1079], ["Si", 0.1667, 1.0, 0.1079], ["Si", 0.3333, 0.3333, 0.1079], ["Si", 0.5, 0.6667, 0.1079], ["Si", 0.5, 0.1667, 0.1079], ["Si", 0.6667, 0.5, 0.1079], ["Si", 0.8333, 0.8333, 0.1079], ["Si", 0.6667, 1.0, 0.1079], ["Si", 0.8333, 0.3333, 0.1079], ["Si", 0.0, 0.6667, 0.1079], ["Si", 0.0, 0.1667, 0.1079], ["C", 0.1667, 0.6667, 0.1214], ["C", 0.3333, 0.0, 0.1214], ["C", 0.1667, 0.1667, 0.1214], ["C", 0.3333, 0.5, 0.1214], ["C", 0.5, 0.8333, 0.1214], ["C", 0.5, 0.3333, 0.1214], ["C", 0.6667, 0.6667, 0.1214], ["C", 0.8333, 0.0, 0.1214], ["C", 0.6667, 0.1667, 0.1214], ["C", 0.8333, 0.5, 0.1214], ["C", 0.0, 0.8333, 0.1214], ["C", 0.0, 0.3333, 0.1214], ["Si", 0.1667, 0.6667, 0.1619], ["Si", 0.3333, 0.0, 0.1619], ["Si", 0.1667, 0.1667, 0.1619], ["Si", 0.3333, 0.5, 0.1619], ["Si", 0.5, 0.8333, 0.1619], ["Si", 0.5, 0.3333, 0.1619], ["Si", 0.6667, 0.6667, 0.1619], ["Si", 0.8333, 0.0, 0.1619], ["Si", 0.6667, 0.1667, 0.1619], ["Si", 0.8333, 0.5, 0.1619], ["Si", 0.0, 0.8333, 0.1619], ["Si", 0.0, 0.3333, 0.1619], ["C", 1.0, 0.5, 0.1752], ["C", 0.1667, 0.8333, 0.1752], ["C", 0.0, 0.0, 0.1752], ["C", 0.1667, 0.3333, 0.1752], ["C", 0.3333, 0.6667, 0.1752], ["C", 0.3333, 0.1667, 0.1752], ["C", 0.5, 0.5, 0.1752], ["C", 0.6667, 0.8333, 0.1752], ["C", 0.5, 1.0, 0.1752], ["C", 0.6667, 0.3333, 0.1752], ["C", 0.8333, 0.6667, 0.1752], ["C", 0.8333, 0.1667, 0.1752], ["Si", 1.0, 0.5, 0.2158], ["Si", 0.1667, 0.8333, 0.2158], ["Si", 0.0, 0.0, 0.2158], ["Si", 0.1667, 0.3333, 0.2158], ["Si", 0.3333, 0.6667, 0.2158], ["Si", 0.3333, 0.1667, 0.2158], ["Si", 0.5, 0.5, 0.2158], ["Si", 0.6667, 0.8333, 0.2158], ["Si", 0.5, 1.0, 0.2158], ["Si", 0.6667, 0.3333, 0.2158], ["Si", 0.8333, 0.6667, 0.2158], ["Si", 0.8333, 0.1667, 0.2158], ["C", 0.1667, 0.6667, 0.2293], ["C", 0.3333, 0.0, 0.2293], ["C", 0.1667, 0.1667, 0.2293], ["C", 0.3333, 0.5, 0.2293], ["C", 0.5, 0.8333, 0.2293], ["C", 0.5, 0.3333, 0.2293], ["C", 0.6667, 0.6667, 0.2293], ["C", 0.8333, 0.0, 0.2293], ["C", 0.6667, 0.1667, 0.2293], ["C", 0.8333, 0.5, 0.2293], ["C", 0.0, 0.8333, 0.2293], ["C", 0.0, 0.3333, 0.2293], ["H", 0.1667, 0.6667, 0.2522], ["H", 0.3333, 0.0, 0.2522], ["H", 0.1667, 0.1667, 0.2522], ["H", 0.3333, 0.5, 0.2522], ["H", 0.5, 0.8333, 0.2522], ["H", 0.5, 0.3333, 0.2522], ["H", 0.6667, 0.6667, 0.2522], ["H", 0.8333, 0.0, 0.2522], ["H", 0.6667, 0.1667, 0.2522], ["H", 0.8333, 0.5, 0.2522], ["H", 0.0, 0.8333, 0.2522], ["H", 0.0, 0.3333, 0.2522], ["Si", 0.4924, 0.4981, 0.9263], ["B", 0.9157, 0.3241, 0.6967], ["N", 0.4554, 0.5936, 0.8416], ["Si", 0.8117, 0.1844, 0.7517], ["N", 0.8222, 0.2009, 0.7127], ["N", 0.5147, 0.0066, 0.6219], ["B", 0.8651, 0.711, 0.7363], ["Si", 0.4123, 0.2177, 0.6856], ["N", 0.6084, 0.4142, 0.7593], ["O", 0.6756, 0.8519, 0.9665], ["N", 0.2306, 0.7602, 0.8163], ["N", 0.2338, 0.1709, 0.6764], ["O", 0.0278, 0.8687, 0.6655], ["Si", 0.7972, 0.4739, 0.7622], ["Si", 0.7835, 0.2736, 0.8811], ["O", 0.2522, 0.6727, 0.9101], ["B", 0.5773, 0.4035, 0.6401], ["Si", 0.0093, 0.6745, 0.9516], ["N", 0.6643, 0.287, 0.9611], ["O", 0.5063, 0.9863, 0.8652], ["O", 0.0162, 0.6289, 0.9187], ["B", 0.6008, 0.7703, 0.9001], ["Si", 0.4108, 0.4637, 0.8176], ["O", 0.4437, 0.1044, 0.6676], ["N", 0.1534, 0.8391, 0.9643], ["N", 0.9867, 0.1019, 0.6802], ["N", 0.3018, 0.2749, 0.7502], ["O", 0.5644, 0.4009, 0.9193], ["N", 0.851, 0.1911, 0.962], ["O", 0.2486, 0.3135, 0.8194], ["O", 0.4198, 0.8156, 0.6649], ["N", 0.1727, 0.007, 0.9251], ["Si", 0.509, 0.682, 0.7639], ["N", 0.8462, 0.5183, 0.6812], ["B", 0.1266, 0.0976, 0.9106], ["O", 0.9312, 0.8218, 0.8808], ["B", 0.7074, 0.4529, 0.681], ["O", 0.6038, 0.1703, 0.8129], ["N", 0.0562, 0.1778, 0.918], ["N", 0.5416, 0.5057, 0.6258], ["Si", 0.9702, 0.3181, 0.6345], ["N", 0.4396, 0.1406, 0.7778], ["B", 0.2054, 0.9832, 0.9533], ["O", 0.9796, 0.4635, 0.6203], ["Si", 0.8446, 0.6351, 0.823], ["O", 0.0257, 0.0221, 0.6244], ["N", 0.0341, 0.4713, 0.7029], ["Si", 0.0023, 0.1761, 0.9521], ["B", 0.236, 0.3128, 0.7324], ["O", 0.4901, 0.6571, 0.729], ["O", 0.1642, 0.8342, 0.6208], ["N", 0.3706, 0.7062, 0.9598], ["N", 0.1719, 0.3348, 0.7086], ["N", 0.7772, 0.7443, 0.8318], ["Si", 0.6109, 0.7396, 0.8376], ["O", 0.6446, 0.2749, 0.867], ["Si", 0.4742, 0.2147, 0.8126], ["B", 0.3225, 0.7594, 0.7985], ["B", 0.5482, 0.4553, 0.7829], ["B", 0.1457, 0.77, 0.8369], ["O", 0.2607, 0.5442, 0.6769], ["N", 0.6413, 0.0684, 0.7688], ["B", 0.0199, 0.7833, 0.8663], ["O", 0.1445, 0.3149, 0.9668], ["N", 0.2256, 0.1421, 0.8864], ["Si", 0.5402, 0.8584, 0.9527], ["Si", 0.1996, 0.0515, 0.8553], ["O", 0.524, 0.9917, 0.9658], ["Si", 0.1589, 0.3517, 0.903], ["B", 0.995, 0.5586, 0.6848], ["Si", 0.4838, 0.138, 0.6346], ["O", 0.4991, 0.5113, 0.9615], ["N", 0.4326, 0.774, 0.7814], ["N", 0.7446, 0.9093, 0.7143], ["B", 0.1603, 0.4602, 0.6975], ["N", 0.7466, 0.264, 0.9167], ["Si", 0.2645, 0.6728, 0.6574], ["O", 0.6977, 0.0141, 0.6662], ["B", 0.0125, 0.3593, 0.8543], ["Si", 0.0705, 0.0345, 0.6591], ["Si", 0.8114, 0.0561, 0.6933], ["Si", 0.6507, 0.9838, 0.8563], ["B", 0.1092, 0.5731, 0.9149], ["O", 0.5975, 0.6464, 0.9081], ["N", 0.9117, 0.1085, 0.7588], ["O", 0.1226, 0.3257, 0.6233], ["N", 0.1702, 0.879, 0.8602], ["Si", 0.8713, 0.8891, 0.8563], ["N", 0.6828, 0.8239, 0.7697], ["O", 0.8324, 0.3407, 0.7619], ["N", 0.6185, 0.8076, 0.6253], ["O", 0.9852, 0.2921, 0.8276], ["N", 0.4445, 0.1274, 0.9064], ["Si", 0.5836, 0.6591, 0.6435], ["O", 0.7859, 0.1305, 0.869], ["O", 0.9892, 0.0296, 0.967], ["B", 0.5652, 0.1256, 0.7842], ["N", 0.9101, 0.6163, 0.7443], ["O", 0.8189, 0.5326, 0.7975], ["Si", 0.0992, 0.2368, 0.8371], ["N", 0.6204, 0.3126, 0.6246], ["O", 0.0154, 0.5385, 0.9671], ["O", 0.3441, 0.143, 0.6202], ["O", 0.9292, 0.4067, 0.8677], ["O", 0.8807, 0.6796, 0.624], ["O", 0.5897, 0.6763, 0.6764], ["O", 0.839, 0.1765, 0.6192], ["O", 0.2979, 0.6476, 0.6236], ["Si", 0.5646, 0.9171, 0.6461], ["N", 0.4686, 0.5325, 0.7828], ["Si", 0.4485, 0.2552, 0.7503], ["B", 0.1315, 0.209, 0.69], ["O", 0.3022, 0.1136, 0.9669], ["N", 0.9845, 0.6743, 0.8443], ["Si", 0.5887, 0.2667, 0.9263], ["N", 0.3754, 0.1352, 0.8431], ["N", 0.5158, 0.8171, 0.9173], ["O", 0.9296, 0.8568, 0.7448], ["O", 0.4575, 0.2026, 0.7176], ["O", 0.8616, 0.6682, 0.9638], ["N", 0.0335, 0.049, 0.8433], ["Si", 0.6172, 0.9194, 0.787], ["B", 0.3636, 0.7141, 0.9281], ["B", 0.296, 0.0898, 0.9067], ["N", 0.1257, 0.3424, 0.8676], ["O", 0.3272, 0.4336, 0.9148], ["Si", 0.0329, 0.7516, 0.6443], ["O", 0.0735, 0.4325, 0.9168], ["N", 0.6443, 0.9102, 0.8237], ["N", 0.5248, 0.3922, 0.8121], ["B", 0.7693, 0.2491, 0.9472], ["O", 0.7373, 0.6591, 0.7186], ["N", 0.6861, 0.8501, 0.8726], ["Si", 0.4864, 0.1273, 0.8696], ["Si", 0.6411, 0.7292, 0.7102], ["Si", 0.8358, 0.9379, 0.7487], ["N", 0.5613, 0.3862, 0.6718], ["N", 0.1009, 0.6641, 0.6643], ["O", 0.9204, 0.2996, 0.6666]]}, "definitions": "The barrier for holes is the channel's valence edge less the insulator's, and that for electrons is the insulator's conduction edge less the channel's. By our own rule, the glass's valence edge passes over one filled level for every 20 anions, which in oxides usually puts it 0.2 to 0.7 eV under the highest, and with nitrogen can put it further. Its conduction edge passes over up to as many empty levels that are spread over fewer than ten atoms.", "run_times": ["r²SCAN and HSE06 on the channel's crystal (8 atoms): 8 s on 16 vCPUs (Intel Xeon).", "melt, quench and vibrations of the glass with PET-MAD, 6 runs (134 atoms): 2,565 to 3,136 s each on 4 vCPUs (AMD EPYC).", "r²SCAN relaxation of the glass in the DFT code, 6 runs (134 atoms): 119 to 272 s each on 16 vCPUs (AMD EPYC).", "levels of the glass in the DFT code, once with HSE06 and twice with dielectric-dependent PBE0, 6 runs (134 atoms): 158 to 208 s each on 16 vCPUs (AMD EPYC).", "melt and quench of the insulator on the channel with PET-MAD, 10 runs (307 atoms): 1,135 to 2,115 s each on 16 vCPUs (AMD EPYC, Intel Xeon).", "r²SCAN relaxation of the stack in the DFT code, 10 runs (403 atoms): 185 to 526 s each on 16 vCPUs (AMD EPYC, Intel Xeon)."]}